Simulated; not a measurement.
{"formula": "Cs2PdI2Cl4", "space_group": "I4/mmm", "property": "Seebeck coefficient against doping and temperature", "of": {"carriers": "holes"}, "method": {"name": "Boltzmann equation at a constant relaxation time, on HSE06's bands with spin–orbit coupling, as our own script fitted them to its levels and r²SCAN's", "program": "The DFT code and BoltzTraP2 26.3.1", "known_error": "In our tests on 16 doped crystals with gaps under 1 eV in r²SCAN, it missed 66 measured coefficients by 20 μV/K in the median, and nine in ten by under 70."}, "notes": ["BoltzTraP2 interpolated the bands from 244 k-points that symmetry leaves distinct, and misses further points near the edges by about 1 meV.", "Each mass is that of one parabolic band with as many holes and the same conductivity or Seebeck coefficient.", "While one sign of carrier conducts, the coefficient depends on how the relaxation time changes with energy, and not on its length. The second set of values has scattering in proportion to the density of states, which in doped crystals missed measurements by more, nearly always falling short, and sometimes had the wrong sign.", "Doping only moves the Fermi level in the static crystal's bands, which is crude at 10²¹ per cm³. Phonon drag and polarons are left out, and whether the crystal can be so doped or so heated isn't calculated.", "The remaining notes are on the crystal's structure and ground state.", "With spin–orbit coupling a gap in r²SCAN+rVV10 is usually too narrow, so it needn't be nearer the real one than the gap without."], "caution": "Some of these results are doubtful; see the notes after them.", "values": {"net_doping_per_cm3": [1e+18, 1e+19, 1e+20, 1e+21], "seebeck_coefficient_microvolt_per_K": {"300 K": [556, 361, 192, 85], "600 K": [695, 498, 307, 144], "900 K": [726, 563, 367, 185]}, "seebeck_coefficient_with_scattering_by_density_of_states_microvolt_per_K": {"300 K": [465, 270, 102, 41], "600 K": [591, 394, 210, 102], "900 K": [604, 501, 313, 184]}, "seebeck_coefficient_by_axis_microvolt_per_K": {"a": {"300 K": [536, 341, 169, 57], "600 K": [651, 453, 262, 93], "900 K": [698, 503, 307, 118]}, "c": {"300 K": [577, 382, 212, 100], "600 K": [725, 527, 335, 165], "900 K": [739, 590, 394, 206]}}, "conductivity_over_relaxation_time_1e18_per_ohm_m_s": {"300 K": [0.02, 0.19, 1.8, 17], "600 K": [0.017, 0.17, 1.7, 16], "900 K": [0.016, 0.15, 1.5, 14]}, "conductivity_over_relaxation_time_by_axis_1e18_per_ohm_m_s": {"a": {"300 K": [0.015, 0.15, 1.3, 8.6], "600 K": [0.01, 0.1, 0.97, 6.8], "900 K": [0.0073, 0.072, 0.7, 5.2]}, "c": {"300 K": [0.029, 0.29, 2.9, 33], "600 K": [0.031, 0.31, 3.1, 33], "900 K": [0.033, 0.32, 3.2, 32]}}, "undoped_seebeck_coefficient_microvolt_per_K": {"900 K": -633}, "undoped_seebeck_coefficient_with_scattering_by_density_of_states_microvolt_per_K": {"900 K": -746}, "undoped_seebeck_coefficient_by_axis_microvolt_per_K": {"a": {"900 K": 240}, "c": {"900 K": -701}}, "undoped_conductivity_over_relaxation_time_1e18_per_ohm_m_s": {"900 K": 0.0061}, "undoped_conductivity_over_relaxation_time_by_axis_1e18_per_ohm_m_s": {"a": {"900 K": 0.00066}, "c": {"900 K": 0.017}}, "undoped_carriers_of_each_sign_per_cm3": {"900 K": 5.5e+16}, "fermi_level_below_the_valence_band_top_eV": {"300 K": [-0.1, -0.04, 0.04, 0.17], "600 K": [-0.27, -0.15, -0.02, 0.14], "900 K": [-0.47, -0.29, -0.11, 0.11]}, "conductivity_mass_in_electron_masses": {"300 K": [1.4, 1.5, 1.5, 1.7], "600 K": [1.6, 1.6, 1.7, 1.8], "900 K": [1.8, 1.8, 1.8, 2.0]}, "seebeck_mass_in_electron_masses": {"300 K": [1.6, 1.6, 1.9, 3.0], "600 K": [2.4, 2.4, 2.5, 2.9], "900 K": [2.7, 2.7, 2.7, 2.8]}, "highest_power_factor_over_relaxation_time_1e10_W_per_m_K2_s": {"300 K": 12, "600 K": 32, "900 K": 49}, "doping_at_that_power_factor_per_cm3": {"300 K": 9e+20, "600 K": 1e+21, "900 K": 1e+21}, "seebeck_coefficient_at_that_power_factor_microvolt_per_K": {"300 K": 92, "600 K": 144, "900 K": 185}, "with_a_coefficient_of_at_least_100_microvolt_per_K": {"highest_power_factor_over_relaxation_time_1e10_W_per_m_K2_s": {"300 K": 12}, "doping_at_that_power_factor_per_cm3": {"300 K": 7e+20}, "seebeck_coefficient_at_that_power_factor_microvolt_per_K": {"300 K": 101}}, "gap_of_these_bands_eV": 1.3}, "structure": {"cell": {"a": 8.082, "c": 8.817}, "sites": [["Cs", "4d", 0, 0.5, 0.25], ["Pd", "2a", 0, 0, 0], ["I", "4e", 0, 0, 0.3391], ["Cl", "8h", 0.2026, 0.2026, 0]], "relaxed_in": "r²SCAN+rVV10", "starting_structure": "a measured one from the Crystallography Open Database"}, "ground_state": {"method": "r²SCAN+rVV10", "program": "dft", "energy_above_hull_meV_per_atom": 0, "magnetic_order": "none"}, "notes_on_the_results": {"notes": ["The bands are r²SCAN's, corrected by a fit to HSE06's own levels at 37 k-points. Near the edges the fit misses a point that is left out of it by about 7 meV, on average.", "The bands have a gap of 1.30 eV, against a gap of 0.67 eV in r²SCAN with spin–orbit coupling.", "Within 0.3 eV of their top, the valence bands have maxima at Γ (one valley) and at Γ (one valley, 0.15 eV lower).", "The undoped crystal's own electrons and holes change the coefficient by 10 μV/K or more up to 10¹⁸ per cm³ at 900 K, and the second set's often at heavier doping and lower temperature too. Those values hang on the gap, and on giving electrons and holes the same relaxation time.", "The undoped values hang on the gap, and the coefficient above all on the assumption that electrons and holes have the same relaxation time. At 900 K they hold only for a perfect crystal, since a real one's defects can outnumber so few carriers. At 300 and 600 K the gap is too wide for the sums to give them.", "The values without an axis are for grains of all orientations side by side. It can conduct under 5% as well in the plane of a and b as it does at best, so the coefficient there is of little use, and a few carriers of the other sign can set it.", "The highest power factor is sought among the dopings of 10¹⁷ to 10²¹ per cm³ that give the coefficient the carriers' own sign, and leave the Fermi level within 0.5 eV of the gap. At 600 and 900 K it is still rising at one of those limits. At 300 K its coefficient is under 100 μV/K in size, so the carriers' own conduction of heat would leave a poor thermoelectric.", "The remaining notes are on the crystal's structure and ground state.", "In our tests on compounds of Rh, Ir, Pd, Pt or Au with oxygen or a halogen, so narrow a gap in r²SCAN+rVV10 was typically 45 to 65% narrower than HSE06's, which may itself be too wide."]}, "run_times": {"this_property": ["r²SCAN single point, 2 runs (9 atoms): 7 s (32 k-points) and 9 s (5×5×5 k-mesh) on 4 vCPUs (AMD EPYC).", "r²SCAN single point with band energies, 2 runs (9 atoms, 5×5×5 k-mesh): 9 s (bands at 10 k-points) and 15 s (bands at 57 k-points) on 4 vCPUs (AMD EPYC).", "r²SCAN+SOC single point with band energies, 5 runs (9 atoms, 4×4×4 k-mesh): from 10 s (bands at 18 k-points) to 29 s (bands at 110 k-points) on 16 vCPUs, summing to 88 s.", "Gaussian-process model of a hybrid's correction to the bands, 3 runs: 1 s each on 4 vCPUs (Intel Xeon), summing to 3 s.", "HSE06+SOC single point with band energies, 2 runs (9 atoms, 16 k-points, light settings): 93 s (bands at 14 k-points) and 6.2 min (bands at 18 k-points) on 16 vCPUs (Intel Xeon).", "BoltzTraP2, band interpolation and Boltzmann transport (9 atoms, 7 bands, 244 irreducible k-points): 6 s on 4 vCPUs (Intel Xeon).", "BoltzTraP2, band interpolation and search for valleys (9 atoms, 7 bands, 244 irreducible k-points): 5 s on 4 vCPUs (Intel Xeon).", "Together these used 2.5 vCPU-hours."]}}